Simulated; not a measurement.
{"formula": "Co4(C2O4)(PO4)2·2H2O", "space_group": "P2_1/c", "property": "effective masses", "method": {"name": "r²SCAN+U+rVV10 without spin–orbit coupling or phonons, as the bare bands' conductivity masses, averaged over each edge's carriers at 300 K", "program": "The DFT code and BoltzTraP2 26.3.1"}, "notes": ["A carrier's mass is the harmonic mean over directions.", "The distance to the next band is the least at one k-point, among the states within 0.1 eV of the edge.", "The moments are held in their order, which a real crystal may have lost at 300 K. Another order, even of nearly the same energy, can halve or double a heavy mass.", "Values are capped at 50 mₑ. A heavier mass is only rough, and the interpolation's noise can make it far too light.", "These masses can depend strongly on the U, and with the same U two codes differed by a quarter in one of our tests. Real carriers in such a crystal may hop as small polarons, which are left out.", "Coordinates of k are in the reciprocal axes of the conventional cell.", "The remaining notes are on the crystal's structure and ground state.", "In our tests on oxides, the gap in r²SCAN with a U missed measured ones by 0.5 eV on average, and was about as often too wide as too narrow.", "r²SCAN+U+rVV10 can choose the wrong magnetic order, or give one to a crystal that really has none."], "caution": "Some of these results are doubtful; see the notes after them.", "values": {"electron_mass_mₑ": 13, "electron_masses_by_direction_mₑ": {"along b": 5.6, "at 6° from the normal to the ab plane": 33, "at 6° from a": "over 50"}, "electron_density_of_states_mass_mₑ": 9.7, "effective_density_of_conduction_states_at_300_K_per_cm3": 7.6e+20, "conduction_bottom_at": "zone-boundary point k = (0.5, 0.5, 0)", "distance_to_the_next_conduction_band_of_its_spin_eV": 0.0, "hole_mass_mₑ": 11, "hole_masses_by_direction_mₑ": {"at 5° from a": 8.2, "along b": 9.0, "at 5° from the normal to the ab plane": 27}, "hole_density_of_states_mass_mₑ": 9.7, "effective_density_of_valence_states_at_300_K_per_cm3": 7.6e+20, "valence_top_at": "near k = (0.42, 0.5, −0.26)", "distance_to_the_next_valence_band_of_its_spin_eV": 0.0}, "structure": {"cell": {"a": 7.822, "b": 4.757, "c": 15.298, "beta": 115.88}, "sites": [["Co", "4e", 0.0678, 0.0322, 0.3603], ["Co", "4e", 0.3877, 0.5299, 0.3026], ["H", "4e", 0.1341, 0.7362, 0.5161], ["H", "4e", 0.2901, 0.5268, 0.035], ["C", "4e", 0.432, 0.1236, 0.9926], ["P", "4e", 0.188, 0.5275, 0.6867], ["O", "4e", 0.0357, 0.6387, 0.5905], ["O", "4e", 0.1444, 0.6732, 0.767], ["O", "4e", 0.1847, 0.2056, 0.6919], ["O", "4e", 0.2109, 0.6682, 0.9879], ["O", "4e", 0.3314, 0.1994, 0.9058], ["O", "4e", 0.3879, 0.6406, 0.7092], ["O", "4e", 0.4325, 0.2322, 0.0671]], "relaxed_in": "r²SCAN+U+rVV10 (U = 2.3 eV on Co)", "starting_structure": "a measured one from the Crystallography Open Database"}, "ground_state": {"method": "r²SCAN+U+rVV10", "program": "dft", "energy_above_hull_meV_per_atom": 36, "magnetic_order": "antiferromagnetic"}, "notes_on_the_results": {"notes": ["Electrons, whose edge lies at the zone-boundary point k = (0.5, 0.5, 0): 5.61 mₑ along b, 32.9 at 6° from the normal to the ab plane and 65 at 6° from a, with a harmonic mean of 13.4. Their density-of-states mass, with all bands and valleys, is 9.73 mₑ. At the edge's own wavevector, the next band of its spin lies 0.05 eV higher. Among the states within 0.1 eV of the edge, that vertical distance falls to zero.", "The valence band comes within 0.02 eV of its top at the zone-boundary point k = (0.5, 0.5, 0) too."], "on_the_method": {"known_error": "We have no test on magnets or on bands as narrow as its electrons' and holes', whose masses depend strongly on the functional and the U, and whose real carriers often hop as small polarons."}}, "run_times": {"this_property": ["r²SCAN+U+rVV10 single point with band energies, 7 runs (52 atoms, 80 k-points, spin-polarised): from 73 s (bands at 1 k-point) to 5.1 min (bands at 160 k-points) on 16 vCPUs (AMD EPYC), summing to 26 min.", "BoltzTraP2, band interpolation and Boltzmann transport (52 atoms, 26 bands, 155 irreducible k-points): 6 s on 4 vCPUs (AMD EPYC).", "Together these used 7.0 vCPU-hours."]}}